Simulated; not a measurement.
{"formula": "V3Ga", "space_group": "Cmcm", "property": "Bader charges", "method": {"name": "r²SCAN, with Bader's analysis of the density", "program": "our DFT code", "known_error": "In our tests on over 100 crystals, our DFT code's and VASP's mean charges of an element differed by 0.01 e in the median, and by about 0.3 e at most, in perchlorates, where our DFT code's match a calculation with all the electrons."}, "notes": ["Sites are numbered by element in the order of the structure's list, and are given only where an element's atoms differ by 0.05 e or more.", "A Bader charge is not an oxidation state: in a salt it's usually smaller, and in an alloy it also counts how the atoms share the space.", "Our own script averages the atoms' charges, and gives any maximum of the density on a bond between two like atoms of a non-metal or metalloid to those atoms.", "Electrons between the atoms, as in an electride, count as an atom's unless the density has a maximum there.", "The remaining notes are on the crystal's structure and ground state.", "r²SCAN can give a metal moments that are too large, or that the real one lacks, and can choose the wrong order."], "caution": "The crystal's structure or ground state is in some doubt; see the notes after the results.", "values": {"mean_charges_e": {"V": 0.37, "Ga": -1.1}, "charges_of_unlike_sites_e": {"V1": 0.28, "V2": 0.41}, "mean_basin_volumes_Å3": {"V": 12.4, "Ga": 17.2}}, "structure": {"cell": {"a": 5.756, "b": 8.804, "c": 4.288}, "sites": [["V", "4c", 0, 0.1321, 0.25], ["V", "8g", 0.2479, 0.3929, 0.25], ["Ga", "4c", 0, 0.6533, 0.25]], "relaxed_in": "r²SCAN", "starting_structure": "a calculated one from the Open Quantum Materials Database"}, "ground_state": {"method": "r²SCAN", "program": "our DFT code", "energy_above_hull_meV_per_atom": 29, "magnetic_order": "antiferromagnetic"}, "notes_on_the_results": {"notes": ["The remaining notes are on the crystal's structure and ground state.", "The crystal lies 29 meV per atom above another structure of this formula, one from our own calculations in space group Fm-3m."]}, "run_times": {"this_property": ["Our DFT code, r²SCAN single point with Bader charges (8 atoms, 768 k-points, spin-polarised): 80 s on 16 vCPUs (AMD EPYC)."]}}